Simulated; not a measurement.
{"formula": "CaSc2Ga3", "space_group": "P4/mmm", "property": "Bader charges", "method": {"name": "r²SCAN, with Bader's analysis of the density", "program": "our DFT code", "known_error": "In our tests on over 100 crystals, our DFT code's and VASP's mean charges of an element differed by 0.01 e in the median, and by about 0.3 e at most, in perchlorates, where our DFT code's match a calculation with all the electrons."}, "notes": ["Sites are numbered by element in the order of the structure's list, and are given only where an element's atoms differ by 0.05 e or more.", "A Bader charge is not an oxidation state: in a salt it's usually smaller, and in an alloy it also counts how the atoms share the space.", "Our own script averages the atoms' charges, and gives any maximum of the density on a bond between two like atoms of a non-metal or metalloid to those atoms.", "Electrons between the atoms, as in an electride, count as an atom's unless the density has a maximum there."], "values": {"mean_charges_e": {"Ca": 1.28, "Sc": 1.4, "Ga": -1.36}, "charges_of_unlike_sites_e": {"Ga1": -1.3, "Ga2": -1.39}, "mean_basin_volumes_Å3": {"Ca": 14.4, "Sc": 12.4, "Ga": 27.6}}, "structure": {"cell": {"a": 3.447, "c": 10.262}, "sites": [["Ca", "1a", 0, 0, 0], ["Sc", "2g", 0, 0, 0.3429], ["Ga", "1d", 0.5, 0.5, 0.5], ["Ga", "2h", 0.5, 0.5, 0.1933]], "relaxed_in": "r²SCAN", "starting_structure": "a calculated one from the Alexandria database"}, "ground_state": {"method": "r²SCAN", "program": "our DFT code", "energy_above_hull_meV_per_atom": 56, "magnetic_order": "none"}, "run_times": {"this_property": ["Our DFT code, r²SCAN single point with Bader charges (6 atoms, 726 k-points): 15 s on 4 vCPUs (AMD EPYC)."]}}